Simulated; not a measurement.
{"formula": "Sr2NiCu3Ge4", "space_group": "P-4m2", "property": "Bader charges", "method": {"name": "r²SCAN, with Bader's analysis of the density", "program": "our DFT code", "known_error": "In our tests on over 100 crystals, our DFT code's and VASP's mean charges of an element differed by 0.01 e in the median, and by about 0.3 e at most, in perchlorates, where our DFT code's match a calculation with all the electrons."}, "notes": ["Sites are numbered by element in the order of the structure's list, and are given only where an element's atoms differ by 0.05 e or more.", "A Bader charge is not an oxidation state: in a salt it's usually smaller, and in an alloy it also counts how the atoms share the space.", "Our own script averages the atoms' charges, and gives any maximum of the density on a bond between two like atoms of a non-metal or metalloid to those atoms.", "Electrons between the atoms, as in an electride, count as an atom's unless the density has a maximum there."], "values": {"mean_charges_e": {"Sr": 1.37, "Ni": -0.28, "Cu": -0.26, "Ge": -0.42}, "charges_of_unlike_sites_e": {"Cu1": -0.18, "Cu2": -0.3, "Ge1": -0.33, "Ge2": -0.33, "Ge3": -0.51}, "mean_basin_volumes_Å3": {"Sr": 17.7, "Ni": 15.6, "Cu": 15.9, "Ge": 20.8}}, "structure": {"cell": {"a": 4.243, "c": 10.085}, "sites": [["Sr", "2g", 0, 0.5, 0.2462], ["Ni", "1a", 0, 0, 0], ["Cu", "1b", 0.5, 0.5, 0], ["Cu", "2g", 0, 0.5, 0.6315], ["Ge", "1c", 0.5, 0.5, 0.5], ["Ge", "1d", 0, 0, 0.5], ["Ge", "2g", 0, 0.5, 0.8826]], "relaxed_in": "r²SCAN", "starting_structure": "a calculated one from the Alexandria database"}, "ground_state": {"method": "r²SCAN", "program": "our DFT code", "energy_above_hull_meV_per_atom": 52, "magnetic_order": "none"}, "run_times": {"this_property": ["Our DFT code, r²SCAN single point with Bader charges (10 atoms, 486 k-points): 63 s on 4 vCPUs (AMD EPYC)."]}}